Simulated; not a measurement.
{"formula": "Ca3Ag5", "space_group": "P-62m", "property": "orbital make-up of the electronic states", "method": {"name": "r²SCAN, with Löwdin's projections of the states", "program": "our DFT code", "known_error": "In our tests on 61 crystals, our DFT code and VASP agreed within 0.05 eV on a centre and 1 point on a share nine times in ten, but another choice of orbitals often changes a share by 10 to 60% of itself, and typically moves a centre by 0.1 eV, or by 0.3 for an early metal's d and 0.7 for a metal's p."}, "notes": ["Our DFT code projects the states on free atoms' orbitals, made orthogonal by Löwdin's method, and our own script averages over energy, so counts and shares are approximate.", "A shell's centre is the mean energy of the middle 80% of its filled states, over all its element's atoms, and its marks are the means around their 10% and 90% points. Its count includes its share of the bonds, so a formally empty shell has one too.", "Energies are from the Fermi level, and states are counted down to −12 eV. A shell may have gaps between its marks, so its centre is a mean and needn't be a level. Weight in a distant band can pull a mark far out, and the centre too.", "Densities of states are of both spins, and are converged to about 5%, except beside narrow peaks and in dips. Those at the Fermi level are averaged over about 0.1 eV, so beside a steep edge they take in its tail.", "The empty d shell of Ca is projected on for the shares, and not for the counts.", "The d shell of Ca is wide enough to take in part of the neighbours' states, so its weight at the Fermi level can be too high."], "caution": "Some of these results are doubtful; see the notes after them.", "values": {"filled_shells": {"Ag 4d": {"electrons_per_atom": 9.9, "centre_eV": -5.06, "lower_mark_eV": -5.8, "upper_mark_eV": -4.2}}, "states_at_the_fermi_level_per_eV_per_atom": 0.34, "mean_states_per_eV_per_atom_in_ranges_from_the_fermi_level": {"−1.5 to 0 eV": 0.33, "−0.3 to 0 eV": 0.36, "0 to 0.3 eV": 0.41, "0 to 1.5 eV": 0.63}, "shares_at_the_fermi_level_percent": {"Ca 3d": 37, "Ag 4d": 5, "the rest": 59}, "states_at_the_fermi_level_per_eV_per_atom_of_its_element": {"Ca 3d": 0.34, "Ag 4d": 0.025}}, "structure": {"cell": {"a": 7.239, "c": 4.215}, "sites": [["Ca", "3f", 0.3727, 0, 0], ["Ag", "2d", "1/3", "2/3", 0.5], ["Ag", "3g", 0.7668, 0, 0.5]], "relaxed_in": "r²SCAN", "starting_structure": "a calculated one from the Alexandria database"}, "ground_state": {"method": "r²SCAN", "program": "our DFT code", "energy_above_hull_meV_per_atom": 27, "magnetic_order": "none"}, "notes_on_the_results": {"notes": ["Within 1.5 eV of the Fermi level the density of states, per eV and atom and averaged over about 0.1 eV, is highest (0.82) at +1.25 eV. Within 1.5 eV of the Fermi level it is lowest (0.25) at the lower end of that range.", "The rest of the states lies in shells that aren't named, such as most elements' outer s, or in no orbital, as between the atoms. At the Fermi level it is so large that the named shells are a poor description. Most metals' empty p shells aren't projected on, so their neighbours' counts and shares take in part of that weight."]}, "run_times": {"this_property": ["Our DFT code, r²SCAN single point with density of states, 2 runs (8 atoms, 324 k-points, 1,936-point k-mesh for the density of states): 20 to 21 s each on 16 vCPUs (AMD EPYC).", "Of these, the runs added for the analysis of the shells (methods run: r²SCAN) used 5.3 vCPU-minutes.", "Of these, the runs added for the analysis of the Fermi level (methods run: r²SCAN) used 5.6 vCPU-minutes.", "A calculation may also rest on runs that weren't added for it."]}}